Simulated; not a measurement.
{"formula": "VOF3", "space_group": "Cm", "property": "band gap under pressure", "method": {"name": "r²SCAN+rVV10, from cells of slightly less and more volume with the shape and atoms relaxed, at 0 K", "program": "dft", "known_error": "In our tests of r²SCAN on nine mostly stiff crystals without moments, the gap's dE/d ln V was on average 1.0 eV from the measured one and its dE/dP 7 meV per GPa, though a soft crystal's error per GPa can be many times that."}, "notes": ["Its molecules, chains or layers are only weakly bound to one another, so the modulus, and any slope per GPa, is rough.", "The remaining notes are on the crystal's structure and ground state.", "In our tests on thirteen oxides of pentavalent V, the gap in r²SCAN was from 13% narrower than the measured one to 30% wider, and more often wider."], "structure": {"cell": {"a": 5.573, "b": 7.812, "c": 11.139, "beta": 92.6}, "sites": [["V", "2a", 0, 0, 0], ["V", "2a", 0.0258, 0, 0.4954], ["V", "2a", 0.4433, 0, 0.2475], ["V", "2a", 0.5246, 0, 0.7476], ["O", "2a", 0.2007, 0, 0.9066], ["O", "2a", 0.2241, 0, 0.149], ["O", "2a", 0.2244, 0, 0.3962], ["O", "2a", 0.7372, 0, 0.6603], ["F", "2a", 0.2615, 0, 0.6424], ["F", "2a", 0.6948, 0, 0.1599], ["F", "2a", 0.7225, 0, 0.9015], ["F", "2a", 0.7558, 0, 0.4082], ["F", "4b", 0.0048, 0.2129, 0.5382], ["F", "4b", 0.4555, 0.2864, 0.0379], ["F", "4b", 0.4736, 0.2126, 0.2907], ["F", "4b", 0.4784, 0.2131, 0.7853]], "relaxed_in": "r²SCAN+rVV10", "starting_structure": "a calculated one from the Materials Project"}, "values": {"gap_slope_with_pressure_meV_per_GPa": -75.5, "gap_slope_with_log_volume_eV": 1.62, "least_direct_gap_slope_with_log_volume_eV": 1.62, "hydrostatic_bulk_modulus_GPa": 21.4}, "ground_state": {"method": "r²SCAN+rVV10", "program": "dft", "energy_above_hull_meV_per_atom": 15, "band_gap_eV": 3.45, "magnetic_order": "none"}, "notes_on_the_results": {"notes": ["With 2% less and more volume (steps of 0.02 in ln V), and the shape and atoms relaxed, the pressure changes by +0.47 and −0.39 GPa, which is a bulk modulus of 21.4 GPa. Each 1% of volume changes a by 0.34%, b by 0.46% and c by 0.21%, and the angles too.", "The r²SCAN+rVV10 gap changes by −33 meV when squeezed and by +32 meV when stretched, so dE/d ln V is 1.62 eV and dE/dP is −75.5 meV per GPa.", "The gap stays direct, so the least direct gap has nearly the same slope.", "The remaining notes are on the crystal's structure and ground state.", "The crystal's relaxation began in space group P1 with 20 atoms in the primitive cell, and ended within 0.03 Å of the higher symmetry of space group Cm.", "The crystal lies 15 meV per atom above another structure of this formula, one from our own calculations in space group P2_1/c."]}, "run_times": {"this_property": ["r²SCAN+rVV10 relaxation in a fixed cell, 11 runs (20 atoms, 192 k-points): from 32 s (2 steps) to 2.8 min (7 steps) on 16 vCPUs, summing to 15 min.", "r²SCAN+rVV10 single point with band energies, 3 runs (20 atoms): from 13 s (32 k-points, bands at 65 k-points) to 20 s (40 k-points, bands at 73 k-points) on 16 vCPUs (Intel Xeon), summing to 48 s.", "Together these used 4.2 vCPU-hours."]}}